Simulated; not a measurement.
{"subject": "Segregation of Al in place of Rh to the coincidence interface of RhAl(110) with O-terminated α-quartz SiO2(0001)", "series": ["Guests in place of Rh at the coincidence interface of RhAl(110) with O-terminated α-quartz SiO2(0001), in which the guest changes", "Al in place of Rh at the interfaces of RhAl (CsCl type), in which the other material or the faces that meet changes"], "method": "Plane-wave PAW r²SCAN, at a cutoff of 540 eV, with no spin–orbit coupling, zero-point energy or entropy. The periodic cell has 224 sites and one guest for every 1.25 nm² of the interface, 8.4 Å from its images. Its size is fixed, and its second interface, whose atoms are held, is 12.4 Å away across the RhAl. The learned potential PET-MAD proposed forms at the interface from 82 starts. r²SCAN relaxed 2 of those forms, mostly the likeliest to be lowest. The perfect crystal, in a cell of 128 sites, was searched likewise. A guest beside a vacancy wasn't tried, and a large one may lie lower there. Nor was it tried on the sites of the SiO2 or inside that, where it may lie lower. Relaxations ran to 0.015 eV/Å, looser than the program's default, on 3 k-points with a Gaussian smearing of 0.25 eV. Each energy is a single point on 21 k-points, at a smearing of 0.15 eV, with a search for lower electronic states, extrapolated to no smearing. In those the program solves a few k-points and interpolates to the rest, which isn't its default, and the search's trials take a coarser mesh. The other cells' meshes are about as dense. The other methods are such single points on r²SCAN's lowest structures, scaled to their own volume of RhAl: PBEsol (510 eV, lengths × 0.9977) and RPBE (510 eV, lengths × 1.0142). Neighbours are an element's atoms up to 1.25 times as far as its nearest. A segregation energy is a form's energy less that of the guest's lowest form in the perfect crystal, so a negative one means that the interface binds it. Whether the guest would dissolve or precipitate isn't tested.", "known_errors": "In our tests on 6 cases at interfaces, twice the area moved the lowest segregation energy by 0.04 eV on average (8% of the mean size, and at most 0.11 eV), and the change in the work of separation by 0.07 eV on average (8% of the mean size, and at most 0.18 eV). Harder searches on other potentials found a form over 0.05 eV lower, in the bulk or at the interface, in none of 20 random cases, and on the faces in 4 of 20. None of those tests had a compound wire or SiO2. ", "lab_check": "Too few measurements could be compared to pass or fail our segregation energies at interfaces. Against the only one, a loosely measured enthalpy at Al's interface with Al₂O₃, r²SCAN bound the guest too weakly, by 57% of the measured size.", "clean_interface": {"method": "r²SCAN", "surface_cells_of_wire_and_partner": [10, 6], "angle_between_their_shortest_lattice_vectors_deg": 0.0, "wire_strain_percent": 0, "partner_principal_strains_percent": [0.9, -1.1], "wire_thickness_A": 12.4, "partner_thickness_A": 11.0, "wire_atoms_in_a_full_layer": 20, "wire_atoms_added_at_the_interface": 2, "wires_outer_layers": [{"atoms": 2, "spacing_from_the_partners_first_layer_A": 0.04}, {"atoms": 20, "spacing_from_the_partners_first_layer_A": 2.06}], "pairs_across_the_interface": {"Al-O": {"shortest_A": 1.72, "within_2.24_A": {"pairs_per_nm2": 12.8, "mean_A": 1.83}}, "Al-Si": {"shortest_A": 2.69, "within_2.78_A": {"pairs_per_nm2": 0.8, "mean_A": 2.69}}, "Rh-O": {"shortest_A": 2.26, "within_2.5_A": {"pairs_per_nm2": 2.4, "mean_A": 2.31}}, "Rh-Si": {"shortest_A": 3.27}}, "work_of_separation_J_m2": 5.13, "parted_face": "The faces keep the interface's own arrangement or number of atoms, so they aren't both perfect.", "work_of_adhesion_against_a_perfect_face_J_m2": 4.9, "work_of_parting_one_layer_within_the_wire_J_m2": 3.95, "bonds_that_the_partners_bare_face_formed_A": {"O-O": [1.37, 1.61, 1.61, 1.61, 1.62]}, "partner": "Every layer of it has distorted, by 0.22 to 1.19 Å.", "found_by": "learned potentials' searches over translations and the number of the wire's formula units, with the lowest forms relaxed in r²SCAN. The orientation and termination were chosen, and the interface was kept sharp.", "antisites": "The clean interface already has Rh on a site of the crystal's Al (1.0 Å from the plane). Sites here are named by their atoms in the clean cell. So a guest or vacancy in such an atom's place is really on the other sublattice, and its binding includes that antisite's removal, while the other element in its place restores the crystal's order."}, "in_the_perfect_crystal": [{"form": "in place of Rh", "r²SCAN": {"site_without_the_guest": {"neighbours": "8 Al at a mean 2.58 Å and 6 Rh at a mean 2.98 Å", "Voronoi_volume_A3": 13.2}, "guest_to_neighbours_A": {"Al": [2.65, 2.65, 2.65, 2.65, 2.65, 2.65, 2.65, 2.65], "Rh": [2.93, 2.93, 2.93, 2.93, 2.93, 2.93]}, "guest_Voronoi_volume_A3": 13.8, "largest_move_of_the_host_A": 0.07, "guest_Bader_charge_e": 0.91}}], "at_the_interface": [{"form": "in place of Rh, 1.0 Å from the plane (the roomiest site)", "such_places_per_nm2": 0.8, "r²SCAN": {"site_without_the_guest": {"neighbours": "6 Rh at a mean 2.67 Å, 5 Al at a mean 2.96 Å and 4 O at a mean 3.39 Å", "Voronoi_volume_A3": 17.1}, "guest_to_neighbours_A": {"Rh": [2.53, 2.55, 2.57, 2.58, 2.6, 2.68], "Al": [2.84, 2.96, 2.97, 3.05, 3.16], "O": [3.25, 3.4, 3.51, 3.98]}, "guest_Voronoi_volume_A3": 16.7, "largest_move_of_the_host_A": 0.11, "guest_Bader_charge_e": 1.81, "segregation_energy_eV": -5.65}}, {"form": "in place of Rh, 3.3 Å from the plane (the tightest site)", "such_places_per_nm2": 0.8, "r²SCAN": {"site_without_the_guest": {"neighbours": "8 Al at a mean 2.60 Å and 6 Rh at a mean 2.94 Å", "Voronoi_volume_A3": 13.3}, "guest_to_neighbours_A": {"Rh": [2.51, 2.55, 2.87, 2.94, 3.07, 3.11], "Al": [2.68, 2.68, 2.7, 2.71, 2.71, 2.75, 2.78, 2.79]}, "guest_Voronoi_volume_A3": 14.0, "largest_move_of_the_host_A": 0.26, "guest_Bader_charge_e": 1.61, "segregation_energy_eV": -1.25}}], "lowest_form": {"segregation_energy_eV": {"r²SCAN": -5.65, "PBEsol": -5.56, "RPBE": -5.18}, "agreement": "The methods agree on the sign. In r²SCAN, PBEsol and RPBE the interface binds the guest. They span 0.47 eV, or 8% of the largest."}, "cohesion": {"method": "The cell is parted between its two materials by 13 Å of vacuum, with a dipole correction, and relaxed. The change in the work of separation is the guest's energy on the faces less that in its lowest form at the interface (Rice and Wang's measure), so a positive one strengthens it and a negative one embrittles it. This is ideal brittle parting, with no plasticity, and it matters only as far as the guest gathers there. r²SCAN relaxed 1 of the potential's forms on the faces. The two materials stay joined at the cell's second interface.", "lab_check": "This sort missed its lab check, of the sign of a guest's effect on adhesion. With the guest in the lowest form that counted on either face, r²SCAN (in some cases r²SCAN+rVV10) had the right sign in 12 of 13 cases where it lowers a measured adhesion, and in 6 of 11 where it raises one (3 of 11 before we found values on oxides' faces unsound, and stopped counting them). With the guest kept on the wire's face those were 9 of 13 and 9 of 11. Most of the measurements are loose, and a bare face can be far more reactive than a real one.", "doubts": ["The bare oxygen-rich face is far more reactive than a real one, and the lowest way of pairing its oxygens wasn't searched for.", "Some of these results are doubtful; see the notes after them."], "with_the_guest_on_the_face_of_the_wire": {"form": "in place of Rh, 1.8 Å beneath the outermost plane of the face of RhAl, though open to the vacuum", "r²SCAN": {"site_without_the_guest": {"neighbours": "3 Al at a mean 2.69 Å and 6 Rh at a mean 2.73 Å"}, "guest_to_neighbours_A": {"Rh": [2.52, 2.54, 2.6, 2.62, 2.63, 2.65], "Al": [2.83, 2.93, 2.98, 3.01, 3.04]}, "largest_move_of_the_host_A": 0.34, "guest_Bader_charge_e": 1.84, "change_in_work_function_eV": -0.06, "segregation_energy_eV": -4.81}, "change_in_work_of_separation_eV_per_guest": {"r²SCAN": 0.84, "PBEsol": 0.85, "RPBE": 0.83}, "at_this_coverage": {"r²SCAN": {"J_m2": 0.11, "percent_of_the_clean_work": 2.1}}, "agreement": "The methods agree on the sign. In r²SCAN, PBEsol and RPBE it raises the work of this parting, which may not be the easiest. They span 0.02 eV, or 2% of the largest."}, "with_the_guest_on_the_face_of_the_other_material": "No value is given. That parting may be the easier one.", "notes_on_the_results": {"doubts": ["In r²SCAN, PBEsol and RPBE, on the faces, the cell without the guest is magnetic, and the guest can change its moments.", "The clean RhAl parts more easily within itself, so this isn't where the joint would break, and its own atoms may also gain by staying on the other face.", "So its faces are metastable, and the value of a guest that disturbs them is unsure by up to about 2.0 eV."]}}, "structure": {"about": "The lowest form at the interface, relaxed in r²SCAN, in Å, from the guest outwards. The interface is normal to z.", "cell": [[0.0, 8.425, 0.0], [-14.893, 0.0, 0.0], [0.569, 0.2, 23.412]], "atoms": "Al 0.00 0.00 0.00; Rh -1.34 -2.14 -0.10; Rh 1.51 2.05 -0.11; Rh -1.42 -0.03 -2.14; Rh -1.47 2.11 -0.15; Rh 1.58 -0.04 -2.06; Rh 1.54 -2.19 0.02; Al -2.83 -0.03 0.21; Al 0.08 2.09 -2.09; Al 0.11 -2.14 -2.06; Al 3.04 -0.05 0.26; Al -0.41 -2.31 2.12; O 1.14 -1.69 2.53; O -2.69 0.12 2.06; O 2.89 0.20 1.98; Al -2.56 1.96 2.16; Si 2.31 -0.74 3.14; O -1.19 2.07 3.18; Al 0.02 4.09 0.35; Al 0.08 -0.02 -4.14; Al -2.93 -2.12 -2.03; Al -2.93 2.10 -2.07; Al 3.05 -2.13 -2.00; Al 3.05 2.09 -2.05; O -1.62 -1.91 3.53; Si -3.12 -1.11 3.05; O 1.64 0.09 4.36; O -0.04 -4.11 2.25; Rh -4.33 -2.11 0.07; Si -0.24 3.29 3.51; Rh -4.38 -0.01 -2.04; Rh -4.40 2.04 -0.08; Rh -1.42 2.09 -4.18; Rh -1.42 -2.12 -4.18; Rh 1.57 2.09 -4.16; Rh -1.42 -4.21 -2.10; Rh 4.50 2.00 -0.09; Rh 1.58 -2.13 -4.15; Rh 1.57 -4.22 -2.03; Rh 4.55 0.00 -2.05; O 1.16 2.70 4.04; Rh 4.53 -2.16 -0.09; Al -2.92 -0.01 -4.15; Al -2.85 -4.18 0.40; O 3.60 3.21 1.69; Al 3.07 -0.02 -4.11; O -4.09 -2.10 2.31; Al 3.04 4.18 0.27; O 3.51 -1.64 3.74; Si 1.21 1.45 5.08; O -3.19 3.81 2.20; O -3.55 -0.36 4.42; O -4.06 2.04 3.49; Al -5.82 -0.01 0.43; Si -1.40 -2.72 5.02; O -0.24 1.26 5.75; Al 0.07 -4.23 -4.12; Al 6.01 0.04 0.22; O -0.27 -2.00 5.90; O -0.90 4.24 4.66; Rh -4.38 -4.20 -2.02; Rh -1.41 0.00 -6.24; Rh -4.39 -2.11 -4.15; Si -3.97 1.13 4.89; Rh -4.40 2.11 -4.15; Rh 1.57 -0.03 -6.23; Rh 4.55 2.10 -4.14; Rh 4.54 -2.12 -4.14; Rh 4.55 4.19 -2.03; Al -5.85 -2.09 -1.96; Si -4.66 3.51 2.92; Si 4.76 3.51 2.81; Al -2.90 -4.22 -4.12; O -6.21 0.17 2.15; Al -5.89 2.10 -2.05; Al 0.07 -2.13 -6.26; Al 3.06 -4.23 -4.09; Al 0.08 2.08 -6.30; O 2.17 -2.99 5.54; Si 3.61 -2.84 4.82; O 6.42 -0.98 1.64; Al 6.02 -2.11 -2.04; Al 6.04 2.10 -2.01; O -2.85 1.78 5.86; O -5.68 3.35 1.68; O 5.49 2.19 3.42; O 2.26 1.83 6.23; O -2.84 -2.76 5.69; Si -1.47 1.64 6.71; O 4.04 4.23 4.07; Al -5.87 -0.01 -4.10; Si 1.11 -2.48 6.64; Al -5.89 -4.13 0.18; Al -2.89 -2.12 -6.28; Al -2.90 2.09 -6.29; Al 3.06 2.08 -6.26; Al 3.06 -2.13 -6.27; Al 6.05 -0.01 -4.09; O 4.66 0.91 5.54; Al 6.08 4.18 0.29; O 5.88 -4.06 2.03; Rh -4.39 -0.01 -6.24; Rh -7.36 -0.01 -2.03; Rh -7.35 2.06 -0.09; Rh 1.56 -4.24 -6.21; Rh -1.41 -4.24 -6.24; Si 5.97 1.29 4.66; Rh 4.55 -0.02 -6.20; Rh -7.41 -2.17 -0.08; O 1.67 -1.20 7.46; O -5.42 1.13 5.54; Si 3.76 1.52 6.72; O 6.72 0.00 4.07; O -6.78 -2.08 3.43; O -1.62 0.46 7.80; O 4.72 -2.53 5.94; O -5.40 4.22 4.16; Si 7.50 -0.70 2.84; Si -4.08 -2.37 6.65; O -1.17 3.02 7.49; O -5.41 -2.18 5.76; Al -5.87 -4.21 -4.09; Al 0.08 -0.04 -8.34; O -3.78 -0.96 7.39; Si -6.34 -2.96 4.69; Al 6.04 -4.22 -4.09; O 0.84 -3.70 7.65; Rh -7.36 -2.11 -4.13; Rh -1.42 -2.11 -8.32; Rh -4.39 -4.21 -6.22; Rh -7.37 2.11 -4.14; Rh 1.56 -2.16 -8.29; Rh -7.36 -4.20 -2.04; Rh -1.40 2.06 -8.38; Rh 1.57 2.08 -8.35; O 3.69 0.45 7.93; Rh 4.55 -4.23 -6.20; Al -5.87 2.10 -6.26; Al -5.89 -2.12 -6.26; Al 3.06 -0.02 -8.32; Al -2.89 -0.01 -8.40; Si -2.68 -0.53 8.50; Al 6.03 2.09 -6.26; Al 6.05 -2.12 -6.23; O 4.34 2.91 7.29; Si 2.66 -0.59 8.58; Si -0.05 3.66 8.47; O 7.01 2.02 5.68; O -1.93 -1.87 8.97; Al 0.07 -4.23 -8.37; Si -6.54 1.73 6.54; Si 6.18 -2.75 6.58; O 0.91 2.49 9.06; O -4.20 -3.56 7.72; Rh -7.37 0.00 -6.21; Rh -4.39 2.09 -8.33; Rh -4.39 -2.11 -8.33; O 7.21 -3.38 5.49; Rh 4.55 2.06 -8.30; Rh 4.58 -2.14 -8.30; Al -2.89 -4.24 -8.33; Al 3.06 -4.26 -8.29; O 6.66 -1.30 7.10; O -6.03 3.12 7.16; O 1.80 0.14 9.73; O 3.55 -1.76 9.23; O -4.18 2.50 8.93; Al -5.91 -0.02 -8.35; Al 6.03 -0.03 -8.31; O -6.74 0.70 7.76; O -3.36 0.19 9.76; Rh 1.57 -0.21 -10.27; Rh -1.30 -0.15 -10.36; Si -5.10 3.68 8.35; Si 1.18 1.51 10.30; Rh -7.36 -4.23 -6.21; O -0.74 -4.04 9.72; Si 5.16 3.56 8.51; O 6.08 -3.70 7.89; Si -1.25 -2.60 10.24; Al 0.12 2.11 -10.62; O -0.07 -1.68 10.82; Al 3.11 -2.14 -10.36; Al -2.93 -2.04 -10.47; Al -5.89 -4.22 -8.36; Si -3.76 1.68 10.27; Al 6.03 -4.23 -8.32; Si 7.40 -0.60 8.34; Rh 1.63 4.12 -10.29; O -6.46 -1.64 9.01; Al -2.82 2.04 -10.66; Rh -4.46 -0.05 -10.30; Rh 4.54 -0.12 -10.27; Rh -1.41 -4.28 -10.29; O 4.12 4.15 9.62; Rh -7.36 -2.13 -8.30; Rh -7.35 2.09 -8.33; O 6.07 2.46 9.24; Si 3.64 -2.92 10.33; O -0.06 1.39 11.34; O 6.36 -0.14 9.50; Al 0.45 -2.26 -11.29; O -2.57 2.41 11.05; Al 3.19 1.93 -11.07; O 2.24 -3.05 11.13; O 2.20 2.18 11.44; Rh 4.47 3.97 -10.27; Rh -4.38 4.11 -10.26; Si 6.06 1.24 10.30; O -2.26 -2.84 11.49; O -5.99 4.27 9.55; O 4.65 1.16 11.10; Al -5.87 -2.13 -10.54; Al 6.08 2.10 -10.46; Si -6.27 -2.71 10.22; Al -5.94 2.14 -10.58; O -5.07 -2.24 11.17; O -4.96 1.47 11.35; Al 5.84 -2.22 -11.00; O 4.69 -2.49 11.55; Rh -7.50 -0.20 -10.29; Rh -7.44 -4.27 -10.29; O 7.19 1.53 11.44; O 7.29 -2.87 11.13"}, "run_times": ["relaxations with the learned potential PET-MAD, which propose the guest's sites, 3 runs (128 to 224 atoms): 60 to 707 s each on 16 vCPUs (AMD EPYC, Intel Xeon).", "r²SCAN relaxation, 2 runs (128 atoms): 124 to 159 s each on 8 vCPUs (AMD EPYC).", "r²SCAN single point, with a search for lower electronic states, in the DFT code, 8 runs (128 to 224 atoms): 32 to 132 s each on one H200.", "PBEsol stresses of the perfect crystal, for its lattice, in the DFT code (2 atoms): 10 s on 16 vCPUs (AMD EPYC).", "PBEsol single point, with a search for lower electronic states, in the DFT code, 2 runs (128 to 224 atoms): 169 to 370 s each on 16 vCPUs (AMD EPYC).", "PBEsol single point, with a search for lower electronic states, in the DFT code, 4 runs (128 to 224 atoms): 21 to 88 s each on one H200.", "RPBE stresses of the perfect crystal, for its lattice, in the DFT code (2 atoms): 8 s on 16 vCPUs (AMD EPYC).", "RPBE single point, with a search for lower electronic states, in the DFT code (128 atoms): 132 s on 16 vCPUs (Intel Xeon).", "RPBE single point, with a search for lower electronic states, in the DFT code, 5 runs (128 to 224 atoms): 27 to 86 s each on one H200.", "r²SCAN relaxation, 4 runs (224 atoms): 18 to 48 s each on one H200.", "r²SCAN relaxation, 4 runs (224 atoms): 265 to 998 s each on 16 vCPUs (AMD EPYC, Intel Xeon).", "RPBE single point, with a search for lower electronic states, in the DFT code, in which at least one calculation stopped for want of memory (224 atoms): 489 s on 16 vCPUs (AMD EPYC).", "r²SCAN relaxation, in which at least one calculation stopped for want of memory: 1,027 s on 16 vCPUs (AMD EPYC)."]}